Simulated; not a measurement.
{"formula": "CdMoTeO6", "space_group": "P-42_1m", "property": "orbital make-up of the electronic states", "method": {"name": "r²SCAN+rVV10, with Löwdin's projections of the states", "program": "our DFT code", "known_error": "In our tests on 61 crystals, our DFT code and VASP agreed within 0.05 eV on a centre and 1 point on a share nine times in ten, but another choice of orbitals often changes a share by 10 to 60% of itself, and typically moves a centre by 0.1 eV, or by 0.3 for an early metal's d and 0.7 for a metal's p."}, "notes": ["Our DFT code projects the states on free atoms' orbitals, made orthogonal by Löwdin's method, and our own script averages over energy, so counts and shares are approximate.", "A shell's centre is the mean energy of the middle 80% of its filled states, over all its element's atoms, and its marks are the means around their 10% and 90% points. Its count includes its share of the bonds, so a formally empty shell has one too.", "What a shell has below the lowest energy that is counted, as in the 2s bands of N, O and F, is left out, so its count can be short.", "In our tests against measurement (in arXiv:1505.05245 and arXiv:2007.11150), r²SCAN put the d states of Zn and Cd 1.6 to 3.2 eV too high.", "Energies are from the valence-band top, and states are counted down to −12 eV, or −17 for Cd 4d and Te 5s. A shell may have gaps between its marks, so its centre is a mean and needn't be a level. Weight in a distant band can pull a mark far out, and the centre too.", "The shares of the highest filled and the lowest empty state are means over any states that are degenerate with them. Those within 0.3 eV can differ, since a flatter band nearby can outweigh that state.", "The rest of the states lies in shells that aren't named, such as most elements' outer s, or in no orbital, as between the atoms. Most metals' empty p shells aren't projected on, so their neighbours' counts and shares take in part of that weight.", "These states are calculated without spin–orbit coupling, which would split Te 5p.", "The remaining notes are on the crystal's structure and ground state.", "In a wide-gap oxide of Ti, V, Nb, Ta, Mo or W, the gap in r²SCAN+rVV10 is typically 0 to 15% below the measured edge of absorption, by our tests."], "values": {"filled_shells": {"Cd 4d": {"electrons_per_atom": 9.9, "centre_eV": -5.9, "lower_mark_eV": -6.5, "upper_mark_eV": -3.7}, "Mo 4d": {"electrons_per_atom": 3.4, "centre_eV": -3.83, "lower_mark_eV": -5.3, "upper_mark_eV": -2.1}, "Te 5s": {"electrons_per_atom": 1.4, "centre_eV": -7.58, "lower_mark_eV": -9.7, "upper_mark_eV": -0.3}, "Te 5p": {"electrons_per_atom": 1.8, "centre_eV": -4.01, "lower_mark_eV": -6.3, "upper_mark_eV": -0.8}, "O 2p": {"electrons_per_atom": 4.9, "centre_eV": -2.35, "lower_mark_eV": -5.3, "upper_mark_eV": -0.5}}, "shares_within_0.3_eV_of_the_valence_band_top_percent": {"O 2p": 77, "Te 5s": 9, "Te 5p": 7, "Cd 4d": 2, "Mo 4d": 1, "the rest": 3}, "shares_within_0.3_eV_of_the_conduction_band_bottom_percent": {"Mo 4d": 48, "O 2p": 28, "Te 5p": 16, "the rest": 8}, "shares_of_the_highest_filled_state_percent": {"O 2p": 77, "Te 5s": 10, "Te 5p": 7, "Cd 4d": 3, "the rest": 3}, "shares_of_the_lowest_empty_state_percent": {"Mo 4d": 47, "O 2p": 27, "Te 5p": 18, "the rest": 8}}, "structure": {"cell": {"a": 5.261, "c": 8.991}, "sites": [["Cd", "2a", 0, 0, 0], ["Mo", "2c", 0, 0.5, 0.3155], ["Te", "2c", 0, 0.5, 0.7383], ["O", "4e", 0.1821, 0.6821, 0.4321], ["O", "4e", 0.2823, 0.7823, 0.7869], ["O", "4e", 0.306, 0.806, 0.1258]], "relaxed_in": "r²SCAN+rVV10", "starting_structure": "a measured one from the Crystallography Open Database"}, "ground_state": {"method": "r²SCAN+rVV10", "program": "our DFT code", "energy_above_hull_meV_per_atom": 9, "magnetic_order": "none"}, "run_times": {"this_property": ["Our DFT code, r²SCAN+rVV10 single point with density of states (18 atoms, 75 k-points, 847-point k-mesh for the density of states): 27 s on 16 vCPUs (AMD EPYC)."]}}